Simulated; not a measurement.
{"formula": "Gd2GeO5", "space_group": "C2/c", "property": "band gap", "method": {"name": "HSE06, without phonons or spin–orbit coupling", "program": "dft"}, "notes": ["HSE06 with spin–orbit coupling isn't set up here for magnets.", "The remaining notes are on the crystal's structure and ground state.", "r²SCAN can choose the wrong magnetic order, or give one to a crystal that really has none."], "values": {"band_gap_eV": 5.68, "gap_type": "direct", "valence_top_at": "Γ", "conduction_bottom_at": "Γ", "least_direct_gap_eV": 5.68, "band_gap_with_spin_orbit_eV": null}, "structure": {"cell": {"a": 15.022, "b": 6.914, "c": 10.613, "beta": 121.88}, "sites": [["Gd", "8f", 0.0351, 0.2434, 0.4636], ["Gd", "8f", 0.1381, 0.1296, 0.8358], ["Ge", "8f", 0.1839, 0.4064, 0.3095], ["O", "8f", 0.0171, 0.0965, 0.8978], ["O", "8f", 0.0848, 0.4987, 0.6388], ["O", "8f", 0.1163, 0.2036, 0.3199], ["O", "8f", 0.198, 0.1513, 0.674], ["O", "8f", 0.203, 0.4299, 0.9473]], "relaxed_in": "r²SCAN", "starting_structure": "a calculated one from the Open Quantum Materials Database"}, "ground_state": {"method": "r²SCAN", "program": "dft", "energy_above_hull_meV_per_atom": 0, "band_gap_eV": 4.53, "magnetic_order": "antiferromagnetic"}, "notes_on_the_results": {"on_the_method": {"known_error": "In our tests on crystals other than halides to which it gave 4 to 6 eV, HSE06 missed 14 measured band gaps by 0.4 eV on average, nearly always too narrow, and 28 edges of absorption by as much, either way."}}, "run_times": {"this_property": ["HSE06 single point with band energies (32 atoms, 12 k-points, bands at 5 k-points, spin-polarised): 3.2 min on 16 vCPUs (AMD EPYC)."]}}